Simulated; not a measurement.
{"formula": "La3Pd7P4", "space_group": "C2/m", "property": "orbital make-up of the electronic states", "method": {"name": "r²SCAN, with Löwdin's projections of the states", "program": "our DFT code", "known_error": "In our tests on 61 crystals, our DFT code and VASP agreed within 0.05 eV on a centre and 1 point on a share nine times in ten, but another choice of orbitals often changes a share by 10 to 60% of itself, and typically moves a centre by 0.1 eV, or by 0.3 for an early metal's d and 0.7 for a metal's p."}, "notes": ["Our DFT code projects the states on free atoms' orbitals, made orthogonal by Löwdin's method, and our own script averages over energy, so counts and shares are approximate.", "A shell's centre is the mean energy of the middle 80% of its filled states, over all its element's atoms, and its marks are the means around their 10% and 90% points. Its count includes its share of the bonds, so a formally empty shell has one too.", "Energies are from the Fermi level, and states are counted down to −12 eV, or −17 for La 5d and P 3p. A shell may have gaps between its marks, so its centre is a mean and needn't be a level. Weight in a distant band can pull a mark far out, and the centre too.", "Densities of states are of both spins, and are converged to about 5%, except beside narrow peaks and in dips. Those at the Fermi level are averaged over about 0.1 eV, so beside a steep edge they take in its tail.", "The rest of the states lies in shells that aren't named, such as most elements' outer s, or in no orbital, as between the atoms. Most metals' empty p shells aren't projected on, so their neighbours' counts and shares take in part of that weight.", "The d shell of La is wide enough to take in part of the neighbours' states, so its weight in the filled states and at the Fermi level can be too high.", "The f shell of La is empty in the free atom, so its count is mixed in from other states, and its weight in the filled states and at the Fermi level depends much on the projection."], "caution": "The crystal's structure or ground state is in some doubt; see the notes after the results.", "values": {"filled_shells": {"La 5d": {"electrons_per_atom": 2.0, "centre_eV": -3.14, "lower_mark_eV": null, "upper_mark_eV": -0.7}, "La 4f": {"electrons_per_atom": 0.2, "centre_eV": -2.25, "lower_mark_eV": -5.2, "upper_mark_eV": -0.4}, "Pd 4d": {"electrons_per_atom": 9.2, "centre_eV": -3.31, "lower_mark_eV": -5.2, "upper_mark_eV": -1.6}, "P 3p": {"electrons_per_atom": 3.7, "centre_eV": -3.62, "lower_mark_eV": -5.8, "upper_mark_eV": -0.7}}, "states_at_the_fermi_level_per_eV_per_atom": 0.31, "mean_states_per_eV_per_atom_in_ranges_from_the_fermi_level": {"−1.5 to 0 eV": 0.56, "−0.3 to 0 eV": 0.31, "0 to 0.3 eV": 0.31, "0 to 1.5 eV": 0.37}, "shares_at_the_fermi_level_percent": {"Pd 4d": 42, "P 3p": 31, "La 5d": 14, "La 4f": 3, "the rest": 10}, "states_at_the_fermi_level_per_eV_per_atom_of_its_element": {"La 5d": 0.21, "La 4f": 0.039, "Pd 4d": 0.26, "P 3p": 0.34}}, "structure": {"cell": {"a": 15.814, "b": 4.135, "c": 9.276, "beta": 120.84}, "sites": [["La", "2a", 0, 0, 0], ["La", "4i", 0.3136, 0, 0.3604], ["Pd", "2c", 0, 0, 0.5], ["Pd", "4i", 0.1108, 0, 0.3496], ["Pd", "4i", 0.2934, 0, 0.9453], ["Pd", "4i", 0.5228, 0, 0.7437], ["P", "4i", 0.1167, 0, 0.8091], ["P", "4i", 0.3482, 0, 0.7349]], "relaxed_in": "r²SCAN", "starting_structure": "a calculated one from the Alexandria database"}, "ground_state": {"method": "r²SCAN", "program": "our DFT code", "energy_above_hull_meV_per_atom": 60, "magnetic_order": "none"}, "notes_on_the_results": {"notes": ["Part of La 5d lies far down, among the s bands, which pull its lower mark down to −8.1 eV, so that isn't given as a value.", "Within 1.5 eV of the Fermi level the density of states, per eV and atom and averaged over about 0.1 eV, is highest (0.77) at −1.00 eV. Within 1.5 eV of the Fermi level it is lowest (0.25) at +0.35 eV.", "The remaining notes are on the crystal's structure and ground state.", "The crystal's relaxation moved far from the starting structure."]}, "run_times": {"this_property": ["Our DFT code, r²SCAN single point with density of states (14 atoms, 10×10×10 k-mesh, 17×17×17 k-mesh for the density of states): 7.8 min on 16 vCPUs (Intel Xeon)."]}}